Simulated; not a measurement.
{"formula": "Ga2SiSe", "space_group": "I-42d", "property": "point defect", "of": {"defect": "interstitial H"}, "method": {"name": "HSE06 supercell at one k-point, with the atoms held where r²SCAN left them after a search in PBEsol, and corrected for its size", "program": "VASP 6.6.1, with our DFT code for the band gap and the permittivities, and pydefect 0.10.1 for the correction", "known_error": "Hydrogen's levels were 0.09 eV from measured ones on average in eight semiconductors."}, "notes": ["Charges from +1 to −1 were calculated, in a supercell of 48 atoms whose images lie 10.7 Å apart. There, at one mean-value k-point, away from Γ, VASP relaxed twelve defect structures with PBEsol, and then, with r²SCAN, the best at each charge that the defect held. A relaxation stops, often at its first step in the second functional, once it is predicted to gain under 4 meV more in the first or 8 meV in the second, and that gain is counted. One that runs out of steps may have up to 50 meV left. The size correction (after Kumagai and Oba) uses a static permittivity of 14.1 to 14.6 by axis.", "Only its likeliest places were calculated, so a lower one may have been missed. Only the nearest neighbours are listed, so longer bonds may be left out.", "The remaining notes are on the crystal's structure and ground state.", "The gap in r²SCAN is typically 20 to 30% too narrow, by our tests."], "values": {"host_band_gap_eV": 1.75, "stable_charges": [1, -1], "transition_levels": [{"charges": "+1/-1", "above_valence_band_eV": 1.16, "below_conduction_band_eV": 0.6}]}, "structure": {"cell": {"a": 5.679, "c": 11.481}, "sites": [["Ga", "8d", 0.2233, 0.25, 0.125], ["Si", "4a", 0, 0, 0], ["Se", "4b", 0, 0, 0.5]], "relaxed_in": "r²SCAN", "starting_structure": "a calculated one from the Alexandria database"}, "ground_state": {"method": "r²SCAN", "program": "our DFT code", "energy_above_hull_meV_per_atom": 37, "magnetic_order": "none"}, "notes_on_the_results": {"notes": ["VASP then ran HSE06 on two of the defect's structures and on the perfect cell, with the atoms held. Those are the states that were stable in r²SCAN or might become so, and the hybrid hasn't tested any other charge. The valence-band top is the perfect cell's highest level, moved by r²SCAN's step from its k-point to the true top, and the gap of 1.8 eV is HSE06's by our DFT code.", "As the Fermi level rises through the gap, the defect's charge goes from +1 to −1. (+1/−1) lies 1.16 eV above the valence-band top and 0.60 eV below the conduction-band bottom. It takes more than one electron at once (negative U), and there the charge 0 lies 0.58 eV higher by a hydrogen-like estimate.", "Counting from the valence-band top, the study from r²SCAN's energies, in the same gap, has (+1/−1) at 1.05 eV.", "At a charge of +1, it has 1 Si at 1.55 Å and 1 Ga at 1.72 Å. At a charge of −1, it has 2 Ga at 1.73 to 1.83 Å."]}, "run_times": {"this_property": ["Our DFT code, r²SCAN single point (8 atoms, 75 k-points): 6 s on 4 vCPUs (AMD EPYC).", "Our DFT code, HSE06 single point with band energies (8 atoms, 75 k-points, bands at 2 k-points): 37 s on 16 vCPUs (AMD EPYC).", "Our DFT code, r²SCAN single point with band energies (8 atoms, 5×5×5 k-mesh, bands at 4 k-points): 9 s on 4 vCPUs (AMD EPYC).", "Our DFT code, r²SCAN DFPT Γ-point phonons, permittivity and Born charges with their ground state (8 atoms, 147 k-points, further k-points of its own for the field's response): 42 s on 16 vCPUs (AMD EPYC).", "pydefect, finite-size charge corrections, 14 runs: 1 to 2 s each on 4 vCPUs (AMD EPYC), summing to 27 s.", "Its runs, timed or not, include those on the perfect crystal, and the semilocal search for the defect's structures."]}}